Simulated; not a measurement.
{"formula": "Tl3Al7S12", "space_group": "P2_1", "property": "spin–orbit splittings at the band edges", "method": {"name": "r²SCAN with spin–orbit coupling", "program": "dft", "known_error": "In our tests on 11 semiconductors with no atom heavier than tellurium, r²SCAN's split-off energies were typically 5% under the measured ones (in Carrier and Wei, arXiv:cond-mat/0403409), while its gaps are usually too narrow, and its spin splittings have had only one test against measurement (Sakano et al., arXiv:1205.3005)."}, "notes": ["The bands, and so the gap, were made self-consistent with spin–orbit coupling, with no atom moved.", "Coordinates of k are in the reciprocal axes of the conventional cell.", "The remaining notes are on the crystal's structure and ground state.", "The gap in r²SCAN is typically 20 to 30% too narrow, by our tests.", "With spin–orbit coupling a gap in r²SCAN is usually too narrow, so it needn't be nearer the real one than the gap without."], "caution": "The crystal's structure or ground state is in some doubt; see the notes after the results.", "structure": {"cell": {"a": 9.133, "b": 12.47, "c": 9.648, "beta": 96.08}, "sites": [["Tl", "2a", 0.0377, 0, 0.0213], ["Tl", "2a", 0.1213, 0.7761, 0.2692], ["Tl", "2a", 0.3811, 0.2734, 0.6659], ["Al", "2a", 0.0197, 0.2867, 0.3001], ["Al", "2a", 0.0317, 0.033, 0.4708], ["Al", "2a", 0.2887, 0.5139, 0.3072], ["Al", "2a", 0.3047, 0.6205, 0.6791], ["Al", "2a", 0.3326, 0.9203, 0.6744], ["Al", "2a", 0.3696, 0.2617, 0.1404], ["Al", "2a", 0.4795, 0.5149, 0.0206], ["S", "2a", 0.0493, 0.4689, 0.3261], ["S", "2a", 0.0723, 0.209, 0.5067], ["S", "2a", 0.1244, 0.2412, 0.1097], ["S", "2a", 0.1385, 0.4932, 0.7068], ["S", "2a", 0.2256, 0.7763, 0.7723], ["S", "2a", 0.2469, 0.9528, 0.4535], ["S", "2a", 0.2713, 0.5796, 0.0921], ["S", "2a", 0.328, 0.0574, 0.8223], ["S", "2a", 0.3555, 0.6443, 0.4581], ["S", "2a", 0.4283, 0.3614, 0.3419], ["S", "2a", 0.4706, 0.3403, 0.9686], ["S", "2a", 0.4735, 0.0937, 0.1879]], "relaxed_in": "r²SCAN", "starting_structure": "a calculated one from the Materials Project"}, "values": {"r²SCAN_gap_without_the_coupling_eV": 3.08, "r²SCAN_gap_with_the_coupling_eV": 2.86, "valence_top_at": "zone-boundary point k = (0.5, 0, −0.5)", "conduction_bottom_at": "near k = (0.17, 0, 0.08)", "valence_spin_splitting_meV": 0, "valence_spin_splitting_coefficient_α_eV_Å": "under 0.05", "conduction_spin_splitting_meV": 41}, "ground_state": {"method": "r²SCAN", "program": "dft", "energy_above_hull_meV_per_atom": 0, "magnetic_order": "none"}, "notes_on_the_results": {"notes": ["Without the coupling, neither edge is a threefold level that lies clear of the other bands, so no split-off energy is given.", "Spins at the valence edge: the band's two branches lie within 1 meV of each other. Near the zone-boundary point k = (0.5, 0, −0.5) they have no splitting that is linear in k, or one with a coefficient under 0.05 eV Å. The fit gives about 0.021, which is too small to be resolved here.", "Spins at the conduction edge: the band's two branches lie 41 meV apart. The edge lies 0.133 Å⁻¹ from Γ, where time reversal makes them meet, and 36 meV lower than the band there. The mean of the two branches is lower at the edge too, and without the coupling the edge already lies 0.12 Å⁻¹ from Γ. So it has been moved by something besides the splitting, and no linear coefficient describes it. Close to Γ the band's branches part by 2αk, with α of 0.33 eV Å roughly along [3 0 1], 0.15 along [0 1 0], and 0.09 at right angles to both, which doesn't count as the edge's.", "The remaining notes are on the crystal's structure and ground state.", "The ground state's band edges weren't searched for again with spin–orbit coupling, so its gap with that may be too wide."]}, "run_times": {"this_property": ["r²SCAN+SOC single point with band energies (44 atoms, 8 k-points, with a search for the band edges over many further k-points): 7.2 min on 16 vCPUs (Intel Xeon)."]}}